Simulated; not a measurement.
{"formula": "Li4Y3PaSe8", "space_group": "R-3m", "property": "Bader charges", "method": {"name": "r²SCAN, with Bader's analysis of the density", "program": "our DFT code", "known_error": "In our tests on over 100 crystals, our DFT code's and VASP's mean charges of an element differed by 0.01 e in the median, and by about 0.3 e at most, in perchlorates, where our DFT code's match a calculation with all the electrons."}, "notes": ["Sites are numbered by element in the order of the structure's list, and are given only where an element's atoms differ by 0.05 e or more.", "A Bader charge is not an oxidation state: in a salt it's usually smaller, and in an alloy it also counts how the atoms share the space.", "Our own script averages the atoms' charges, and gives any maximum of the density on a bond between two like atoms of a non-metal or metalloid to those atoms.", "Electrons between the atoms, as in an electride, count as an atom's unless the density has a maximum there.", "The values leave out spin–orbit coupling.", "The remaining notes are on the crystal's structure and ground state.", "Few compounds of Pa have been made, so a missing competing phase is likelier than usual.", "A partly filled 5f shell has several states in r²SCAN, and a calculation can end in one that is up to 0.1 eV per atom above the lowest, with another gap and another ranking of the magnetic orders.", "r²SCAN can give a metal moments that are too large, or that the real one lacks, and can choose the wrong order."], "caution": "The crystal's structure or ground state is in some doubt; see the notes after the results.", "structure": {"cell": {"a": 8.142, "c": 19.526}, "sites": [["Li", "3a", 0, 0, 0], ["Li", "9e", 0.5, 0, 0], ["Y", "9d", 0.5, 0, 0.5], ["Pa", "3b", 0, 0, 0.5], ["Se", "6c", 0, 0, 0.2508], ["Se", "18h", 0.168, 0.832, 0.5853]], "relaxed_in": "r²SCAN", "starting_structure": "a calculated one from the Alexandria database"}, "values": {"mean_charges_e": {"Li": 0.91, "Y": 1.92, "Pa": 1.98, "Se": -1.42}, "charges_of_unlike_sites_e": {"Se1": -1.46, "Se2": -1.41}, "mean_basin_volumes_Å3": {"Li": 4.1, "Y": 15.2, "Pa": 21.7, "Se": 36.2}}, "ground_state": {"method": "r²SCAN", "program": "our DFT code", "energy_above_hull_meV_per_atom": 27, "magnetic_order": "antiferromagnetic"}, "notes_on_the_results": {"notes": ["The remaining notes are on the crystal's structure and ground state.", "The ground state's moments on protactinium are the spins alone, without the orbital moments that spin–orbit coupling brings. The real moments on protactinium, and their order, may be quite different, or they may vanish.", "The ground state's Fermi level lies about 0.5 eV above a gap of about 1.9 eV, with 4 electrons between them for every 32 atoms. r²SCAN puts the filled 5f levels of protactinium too high and the empty ones too low, which can close a gap."]}, "run_times": {"this_property": ["Our DFT code, r²SCAN single point with Bader charges (32 atoms, 288 k-points, spin-polarised): 5.3 min on 16 vCPUs (Intel Xeon)."]}}